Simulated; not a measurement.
{"formula": "TmBi", "space_group": "Fm-3m", "property": "Raman spectrum", "method": {"name": "harmonic modes at Γ, from force constants by displacements in r²SCAN+rVV10", "program": "Our DFT code, with our own scripts for the modes and their symmetries", "known_error": "In our tests on 8 metals, half of 23 measured Raman lines were met within 2.1%, but three were 13 to 15% off."}, "notes": ["The k-points can move a metal's low modes far: in our tests a denser mesh raised one by half in one metal, and made a large imaginary one real in another.", "The vibrations are calculated without spin–orbit coupling, which can shift them with such heavy atoms.", "Our tests of these vibrations against measurement had no crystal with a partly filled 4f shell in the core.", "The remaining notes are on the crystal's structure and ground state.", "Tm is calculated as trivalent, with its 4f electrons held in the core, so their moment and levels are left out. Its PAW file is pslibrary's, regenerated with an added f projector that was set by agreement with VASP.", "The ground state's values with spin–orbit coupling are our DFT code's without it, plus the changes that VASP finds in r²SCAN, since our DFT code can't add it with our PAW files that hold 4f electrons in the core."], "values": {"lines_allowed_by_symmetry": 0, "strongest_line_cm-1": null, "strongest_line_percent_of_area": null, "strongest_line_efficiency_1e-9_per_cm_per_sr": 0, "total_efficiency_1e-9_per_cm_per_sr": 0, "lines": [], "optical_modes_by_where_symmetry_allows_them": {"infrared": "T1u"}}, "structure": {"cell": {"a": 6.195}, "sites": [["Tm", "4a", 0, 0, 0], ["Bi", "4b", 0.5, 0.5, 0.5]], "relaxed_in": "r²SCAN+rVV10", "starting_structure": "a calculated one from the Materials Project"}, "ground_state": {"method": "r²SCAN+rVV10", "program": "our DFT code", "energy_above_hull_meV_per_atom": 0, "magnetic_order_without_4f_moments": "none"}, "notes_on_the_results": {"notes": ["There is no first-order Raman line. Weaker scattering by pairs of phonons isn't calculated.", "A separate calculation of its harmonic spectrum, by frozen waves, found no imaginary mode at its own wavevectors."]}, "run_times": {"this_property": ["Our DFT code, r²SCAN+rVV10 finite-difference Γ-point phonons with their ground state (2 atoms, 15×15×15 k-mesh): 12 s on 16 vCPUs (Intel Xeon)."]}}